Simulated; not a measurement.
{"formula": "C10H10Cl6CoN2", "space_group": "P-1", "property": "orbital make-up of the electronic states", "method": {"name": "r²SCAN+rVV10, with Löwdin's projections of the states", "program": "our DFT code", "known_error": "In our tests on 61 crystals, our DFT code and VASP agreed within 0.05 eV on a centre and 1 point on a share nine times in ten, but another choice of orbitals often changes a share by 10 to 60% of itself, and typically moves a centre by 0.1 eV, or by 0.3 for an early metal's d and 0.7 for a metal's p."}, "notes": ["Our DFT code projects the states on free atoms' orbitals, made orthogonal by Löwdin's method, and our own script averages over energy, so counts and shares are approximate.", "A shell's centre is the mean energy of the middle 80% of its filled states, over all its element's atoms, and its marks are the means around their 10% and 90% points. Its count includes its share of the bonds, so a formally empty shell has one too.", "Energies are from the valence-band top, and states are counted down to −12 eV. A shell may have gaps between its marks, so its centre is a mean and needn't be a level. Weight in a distant band can pull a mark far out, and the centre too.", "The shares of the highest filled and the lowest empty state are means over any states that are degenerate with them. Those within 0.3 eV can differ, since a flatter band nearby can outweigh that state.", "The rest of the states lies in shells that aren't named, such as most elements' outer s, or in no orbital, as between the atoms. Most metals' empty p shells aren't projected on, so their neighbours' counts and shares take in part of that weight.", "The remaining notes are on the crystal's structure and ground state.", "Without a U, the gap in r²SCAN+rVV10 of a compound with moments on an open d shell can be several times too narrow.", "r²SCAN+rVV10 can choose the wrong magnetic order, or give one to a crystal that really has none."], "caution": "Some of these results are doubtful; see the notes after them.", "structure": {"cell": {"a": 6.677, "b": 8.076, "c": 14.606, "alpha": 91.11, "beta": 93.08, "gamma": 99.84}, "sites": [["N", "2i", 0.094, 0.1144, 0.392], ["N", "2i", 0.2441, 0.524, 0.861], ["H", "2i", 0.0462, 0.5436, 0.0926], ["H", "2i", 0.1275, 0.6222, 0.4336], ["H", "2i", 0.1441, 0.8641, 0.7008], ["H", "2i", 0.1511, 0.0392, 0.346], ["H", "2i", 0.1926, 0.2651, 0.606], ["H", "2i", 0.214, 0.9838, 0.908], ["H", "2i", 0.252, 0.3998, 0.8488], ["H", "2i", 0.3306, 0.0952, 0.4858], ["H", "2i", 0.4699, 0.4043, 0.1869], ["H", "2i", 0.5189, 0.9047, 0.8406], ["Co", "2i", 0.2863, 0.7434, 0.2406], ["C", "2i", 0.0621, 0.6955, 0.4836], ["C", "2i", 0.0631, 0.7266, 0.9142], ["C", "2i", 0.0763, 0.8278, 0.633], ["C", "2i", 0.0746, 0.5603, 0.8957], ["C", "2i", 0.1159, 0.2428, 0.5386], ["C", "2i", 0.1556, 0.7285, 0.5709], ["C", "2i", 0.1938, 0.1481, 0.4742], ["C", "2i", 0.2228, 0.853, 0.8947], ["C", "2i", 0.393, 0.8086, 0.8569], ["C", "2i", 0.4022, 0.641, 0.8412], ["Cl", "2i", 0.0098, 0.156, 0.7803], ["Cl", "2i", 0.1515, 0.2282, 0.0383], ["Cl", "2i", 0.2208, 0.4792, 0.2922], ["Cl", "2i", 0.366, 0.644, 0.6042], ["Cl", "2i", 0.4362, 0.7367, 0.1065], ["Cl", "2i", 0.467, 0.9164, 0.3495]], "relaxed_in": "r²SCAN+rVV10", "starting_structure": "a measured one from the Crystallography Open Database"}, "values": {"filled_shells": {"N 2p": {"electrons_per_atom": 2.8, "centre_eV": -7.55, "lower_mark_eV": -10.6, "upper_mark_eV": -4.1}, "H 1s": {"electrons_per_atom": 0.6, "centre_eV": -7.24, "lower_mark_eV": -10.1, "upper_mark_eV": -5.3}, "Co 3d": {"electrons_per_atom": 7.3, "centre_eV": -2.09, "lower_mark_eV": -4.3, "upper_mark_eV": 0.0}, "C 2p": {"electrons_per_atom": 2.4, "centre_eV": -6.21, "lower_mark_eV": -9.3, "upper_mark_eV": -2.8}, "Cl 3p": {"electrons_per_atom": 5.4, "centre_eV": -3.02, "lower_mark_eV": -5.6, "upper_mark_eV": -1.5}}, "shares_within_0.3_eV_of_the_valence_band_top_percent": {"Co 3d": 79, "Cl 3p": 19, "the rest": 1}, "shares_within_0.3_eV_of_the_conduction_band_bottom_percent": {"C 2p": 70, "N 2p": 22, "Co 3d": 2, "Cl 3p": 2, "the rest": 4}, "shares_of_the_highest_filled_state_percent": {"Co 3d": 79, "Cl 3p": 20, "the rest": 1}, "shares_of_the_lowest_empty_state_percent": {"C 2p": 67, "N 2p": 24, "Co 3d": 3, "Cl 3p": 2, "the rest": 4}, "other_spins_edge_below_the_valence_band_top_eV": 0.91, "other_spins_edge_above_the_conduction_band_bottom_eV": 0.02, "top_and_bottom_have_opposite_spins": false}, "ground_state": {"method": "r²SCAN+rVV10", "program": "our DFT code", "energy_above_hull_meV_per_atom": 207, "magnetic_order": "ferromagnetic", "kind_of_order_is_decided_in_this_method": false}, "notes_on_the_results": {"notes": ["What a shell has below the lowest energy that is counted, as in the 2s bands of N, O and F, is left out, so its count can be short. That limit may run through a band here, so the marks and centres of N 2p and H 1s may depend on it.", "The remaining notes are on the crystal's structure and ground state.", "The magnetic order is undecided, since the lowest states are too close to rank with confidence."]}, "run_times": {"this_property": ["Our DFT code, r²SCAN+rVV10 single point with density of states (58 atoms, 48 k-points, 252-point k-mesh for the density of states, spin-polarised): 14 min on 16 vCPUs (Intel Xeon)."]}}